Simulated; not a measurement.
{"formula": "LaZrTa3O11", "space_group": "C2", "property": "elastic stiffness", "method": {"name": "r²SCAN, from the stresses under strains of about 1% with the atoms relaxed, at 0 K", "program": "dft", "known_error": "In our tests of r²SCAN on semiconductors and insulators without moments, the bulk modulus was typically 6% from the measured one (167 crystals), and the shear modulus 4%, mostly too high (57)."}, "notes": ["The constants are the independent ones, in Voigt's notation, with x along a and y in the plane of a and b.", "The first three moduli are a polycrystal's, as Hill's means of Reuss's and Voigt's bounds, and they give the sound speeds and the Debye temperature. The hydrostatic bulk modulus is a single crystal's, in the limit of zero pressure. The minimum conductivity is Cahill's estimate of what vibrations alone would carry in the same solid fully disordered, at high temperature, and isn't the crystal's.", "An elastically stable crystal can still have unstable vibrations.", "The values leave out spin–orbit coupling.", "The remaining notes are on the crystal's structure and ground state.", "In a wide-gap oxide of Ti, V, Nb, Ta, Mo or W, the gap in r²SCAN is typically 0 to 15% below the measured edge of absorption, by our tests.", "With spin–orbit coupling a gap in r²SCAN is usually too narrow, so it needn't be nearer the real one than the gap without."], "structure": {"cell": {"a": 6.297, "b": 10.872, "c": 12.506, "beta": 90.22}, "sites": [["La", "2a", 0, 0, 0], ["La", "2b", 0, 0.3341, 0.5], ["Zr", "4c", 0.1778, 0.8473, 0.2485], ["Ta", "2a", 0, 0.3339, 0], ["Ta", "2b", 0, 0.9961, 0.5], ["Ta", "4c", 0.138, 0.1689, 0.2518], ["Ta", "4c", 0.1794, 0.4888, 0.2495], ["O", "4c", 0.0045, 0.0032, 0.7915], ["O", "4c", 0.0012, 0.3347, 0.2916], ["O", "4c", 0.0893, 0.1978, 0.0955], ["O", "4c", 0.0938, 0.1378, 0.4056], ["O", "4c", 0.1235, 0.5476, 0.7494], ["O", "4c", 0.1391, 0.7929, 0.7515], ["O", "4c", 0.1514, 0.4532, 0.0955], ["O", "4c", 0.1582, 0.8821, 0.4134], ["O", "4c", 0.2409, 0.8549, 0.085], ["O", "4c", 0.2459, 0.4813, 0.4047], ["O", "4c", 0.2513, 0.6623, 0.2512]], "relaxed_in": "r²SCAN", "starting_structure": "a calculated one from the Materials Project"}, "values": {"bulk_modulus_GPa": 173, "shear_modulus_GPa": 64.6, "young_modulus_GPa": 172, "poisson_ratio": 0.33, "elastically_stable": true, "elastic_constants_GPa": {"C11": 206, "C12": 156, "C13": 116, "C22": 229, "C23": 114, "C33": 376, "C44": 83.1, "C55": 83.6, "C66": 49.1, "C15": -1.4, "C25": 1.5, "C35": 0.0, "C46": -1.4}, "density_g_per_cm3": 7.36, "hydrostatic_bulk_modulus_GPa": 171, "bulk_modulus_bounds_GPa": [171, 176], "shear_modulus_bounds_GPa": [57.7, 71.5], "universal_anisotropy_index": 1.2, "bulk_over_shear_modulus": 2.69, "young_moduli_along_x_y_z_GPa": [94.4, 108, 305], "linear_compressibilities_along_x_y_z_per_TPa": [2.71, 1.9, 1.24], "longitudinal_sound_speed_km_per_s": 5.94, "transverse_sound_speed_km_per_s": 2.96, "mean_sound_speed_km_per_s": 3.32, "debye_temperature_K": 417, "minimum_lattice_thermal_conductivity_W_per_m_K": 1.2}, "ground_state": {"method": "r²SCAN", "program": "dft", "energy_above_hull_meV_per_atom": 0, "magnetic_order": "none"}, "run_times": {"this_property": ["r²SCAN relaxation in a fixed cell for the elastic constants, 3 runs (32 atoms, 48 k-points, 7 steps): 4.4 to 6.3 min each on 4 vCPUs (Intel Xeon), summing to 17 min.", "r²SCAN relaxation in a fixed cell for the elastic constants, 3 runs (32 atoms, 48 k-points, 7 steps): 41 s to 2.5 min each on 16 vCPUs, summing to 4.4 min.", "r²SCAN relaxation in a fixed cell for the elastic constants, 3 runs (32 atoms, 48 k-points): from 4 s (4 steps) to 5 s (6 steps) on one H100 GPU, summing to 15 s.", "Together these used 2.3 vCPU-hours and 15 s of an H100."]}}